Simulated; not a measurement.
{"formula": "Ba2SrTe3", "space_group": "P-3m1", "property": "Seebeck coefficient against doping and temperature", "of": {"carriers": "holes"}, "method": {"name": "Boltzmann equation at a constant relaxation time, on HSE06's bands with spin–orbit coupling, as our own script fitted them to its levels and r²SCAN's", "program": "The DFT code and BoltzTraP2 26.3.1", "known_error": "In our only tests with gaps over 1 eV in r²SCAN, on three oxides and TiCoSb, whose gaps reach 2.2 eV, it fell short of all 14 measured coefficients, typically by a third. Our checks add no k-points between the lines that a note describes, so a value can occasionally be off by several times what they show, above all where many bands cross near an edge, as in a supercell."}, "notes": ["Each mass is that of one parabolic band with as many holes and the same conductivity or Seebeck coefficient.", "The values without an axis are for grains of all orientations side by side.", "While one sign of carrier conducts, the coefficient depends on how the relaxation time changes with energy, and not on its length. The second set of values has scattering in proportion to the density of states, which in doped crystals missed measurements by more, nearly always falling short, and sometimes had the wrong sign.", "The highest power factor is sought among the dopings of 10¹⁷ to 10²¹ per cm³ that give the coefficient the carriers' own sign, and leave the Fermi level within 0.5 eV of the gap.", "Doping only moves the Fermi level in the static crystal's bands, which is crude at 10²¹ per cm³. Phonon drag and polarons are left out, and whether the crystal can be so doped or so heated isn't calculated.", "The remaining notes are on the crystal's structure and ground state.", "The gap in r²SCAN+rVV10 is typically 20 to 30% too narrow, by our tests.", "With spin–orbit coupling a gap in r²SCAN+rVV10 is usually too narrow, so it needn't be nearer the real one than the gap without."], "structure": {"cell": {"a": 4.876, "c": 11.961}, "sites": [["Ba", "2d", "1/3", "2/3", 0.3277], ["Sr", "1a", 0, 0, 0], ["Te", "1b", 0, 0, 0.5], ["Te", "2d", "1/3", "2/3", 0.8446]], "relaxed_in": "r²SCAN+rVV10", "starting_structure": "a calculated one from the Open Quantum Materials Database"}, "values": {"net_doping_per_cm3": [1e+18, 1e+19, 1e+20, 1e+21], "seebeck_coefficient_microvolt_per_K": {"300 K": [464, 270, 107, 23], "600 K": [562, 366, 182, 57], "900 K": [622, 425, 235, 88]}, "seebeck_coefficient_with_scattering_by_density_of_states_microvolt_per_K": {"300 K": [400, 213, 65, -7], "600 K": [498, 302, 124, 3], "900 K": [553, 356, 168, 18]}, "seebeck_coefficient_by_axis_microvolt_per_K": {"a": {"300 K": [466, 271, 106, 29], "600 K": [562, 366, 182, 60], "900 K": [623, 426, 236, 92]}, "c": {"300 K": [null, null, 108, 12], "600 K": [562, 365, 182, 49], "900 K": [620, 422, 232, 81]}}, "conductivity_over_relaxation_time_1e18_per_ohm_m_s": {"300 K": [0.054, 0.54, 5.0, 36], "600 K": [0.049, 0.49, 4.6, 34], "900 K": [0.044, 0.44, 4.2, 31]}, "conductivity_over_relaxation_time_by_axis_1e18_per_ohm_m_s": {"a": {"300 K": [0.054, 0.54, 5.0, 36], "600 K": [0.049, 0.49, 4.7, 34], "900 K": [0.044, 0.44, 4.2, 32]}, "c": {"300 K": [null, null, 4.9, 34], "600 K": [0.049, 0.48, 4.6, 32], "900 K": [0.043, 0.43, 4.1, 29]}}, "undoped_seebeck_coefficient_microvolt_per_K": {"900 K": -324}, "undoped_seebeck_coefficient_with_scattering_by_density_of_states_microvolt_per_K": {"900 K": -290}, "undoped_seebeck_coefficient_by_axis_microvolt_per_K": {"a": {"900 K": -325}, "c": {"900 K": -320}}, "undoped_conductivity_over_relaxation_time_1e18_per_ohm_m_s": {"900 K": 3.1e-05}, "undoped_conductivity_over_relaxation_time_by_axis_1e18_per_ohm_m_s": {"a": {"900 K": 3.1e-05}, "c": {"900 K": 3e-05}}, "undoped_carriers_of_each_sign_per_cm3": {"900 K": 270000000000000.0}, "fermi_level_below_the_valence_band_top_eV": {"300 K": [-0.07, 0.0, 0.09, 0.35], "600 K": [-0.2, -0.08, 0.06, 0.34], "900 K": [-0.36, -0.18, 0.01, 0.31]}, "conductivity_mass_in_electron_masses": {"300 K": [0.52, 0.53, 0.57, 0.79], "600 K": [0.58, 0.58, 0.61, 0.84], "900 K": [0.64, 0.65, 0.67, 0.9]}, "seebeck_mass_in_electron_masses": {"300 K": [0.8, 0.8, 0.84, 0.78], "600 K": [0.85, 0.86, 0.89, 0.96], "900 K": [0.9, 0.91, 0.93, 1.0]}, "highest_power_factor_over_relaxation_time_1e10_W_per_m_K2_s": {"300 K": 5.8, "600 K": 16, "900 K": 28}, "doping_at_that_power_factor_per_cm3": {"300 K": 7e+19, "600 K": 2e+20, "900 K": 4e+20}, "seebeck_coefficient_at_that_power_factor_microvolt_per_K": {"300 K": 131, "600 K": 134, "900 K": 144}, "gap_of_these_bands_eV": 2.01}, "ground_state": {"method": "r²SCAN+rVV10", "program": "dft", "energy_above_hull_meV_per_atom": 6, "magnetic_order": "none"}, "notes_on_the_results": {"notes": ["The bands are r²SCAN's, corrected by a fit to HSE06's own levels at 37 k-points. Near the edges the fit misses a point that is left out of it by about 4 meV, on average.", "The bands have a gap of 2.01 eV, against a gap of 1.71 eV in r²SCAN with spin–orbit coupling.", "Within 0.3 eV of their top, the valence bands have maxima at Γ (one valley) and at Γ (one valley, 0.02 eV lower).", "The sums count the calculated bands' states within 1.2 eV of the band edges, with BoltzTraP2's limit on the Fermi function's argument (fd._FD_XMAX) set to 60. For the second set, our script finds the mean squared velocity at each energy in bins of 0.005 meV, on up to eight randomly shifted k-meshes.", "BoltzTraP2 interpolated the bands from 500 k-points that symmetry leaves distinct, and misses further points near the edges by about 1 meV. The crystal's lattice planes lie up to 12.0 Å apart, so each k-point near a band edge was put on a line of 12 across the zone, at right angles to those planes. As a check, the sums were repeated with lines of half as many, and with a Fourier series that is smoother from one line to the next, each time with other random shifts. That changes the given tables of Seebeck coefficients and conductivities by 4% or less, with a coefficient's size taken as at least 86 μV/K and at most 500. Any that it changes by over 5%, or doesn't give, is null, as is an axis's coefficient wherever its conductivity is. So is any mass or power factor that rests on one, or itself changes by over 10%, or whose best doping isn't settled.", "The undoped values hang on the gap, and the coefficient above all on the assumption that electrons and holes have the same relaxation time. At 900 K they hold only for a perfect crystal, since a real one's defects can outnumber so few carriers. At 300 and 600 K so few carriers cross the gap that they aren't given."]}, "run_times": {"this_property": ["r²SCAN single point, 2 runs (6 atoms): 5 s (50 k-points) and 9 s (243 k-points) on 4 vCPUs (AMD EPYC).", "r²SCAN single point with band energies, 2 runs (6 atoms, 50 k-points): 8 s (bands at 20 k-points) and 11 s (bands at 52 k-points) on 4 vCPUs (AMD EPYC).", "r²SCAN+SOC single point with band energies, 3 runs (6 atoms, 50 k-points): from 12 s (bands at 31 k-points) to 27 s (bands at 102 k-points) on 16 vCPUs (AMD EPYC), summing to 59 s.", "r²SCAN+SOC single point with band energies (6 atoms, 50 k-points, bands at 7 k-points): 13 s on 4 vCPUs (AMD EPYC).", "Gaussian-process model of a hybrid's correction to the bands, 3 runs: 1 s each on 4 vCPUs (AMD EPYC), summing to 3 s.", "HSE06+SOC single point with band energies, 2 runs (6 atoms, 36 k-points, light settings): 2.0 min (bands at 12 k-points) and 2.3 min (bands at 18 k-points) on 16 vCPUs (AMD EPYC).", "r²SCAN+SOC single point with band energies, 2 runs (6 atoms, 50 k-points, bands at 150 k-points): 27 to 29 s each on 16 vCPUs (Intel Xeon).", "BoltzTraP2, band interpolation and Boltzmann transport, 3 runs (6 atoms, 8 bands): from 14 s to 16 s (both of those: 500 irreducible k-points) on 4 vCPUs (AMD EPYC), summing to 45 s.", "BoltzTraP2, band interpolation and search for valleys (6 atoms, 8 bands, 206 irreducible k-points): 3 s on 4 vCPUs (AMD EPYC).", "Together these used 1.8 vCPU-hours."]}}